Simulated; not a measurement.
{"formula": "Na2Ta4O11", "space_group": "R-3c", "property": "an insulator's quasiparticle gap, with spin–orbit coupling", "method": {"name": "G₀W₀ with spin–orbit coupling, starting from the crystal as relaxed in r²SCAN", "program": "dft", "run_in": "G₀W₀ with spin–orbit coupling", "as_run": ["G₀W₀ from r²SCAN, by the DFT code, on the structure that r²SCAN relaxed in the DFT code, with the screening's full dependence on frequency and without phonons. Each band edge is then moved as spin–orbit coupling moves it in r²SCAN."], "by_quantity": ["band gap, least direct gap: G₀W₀ from r²SCAN, plus r²SCAN's shift by spin–orbit coupling"], "in_general": "One step of many-body perturbation theory corrects the band edges, usually r²SCAN's. With elements beyond Ni, each then moves as spin–orbit coupling moves it in r²SCAN. Excitons and phonons are left out. On 23 heavy-atom crystals it missed measured gaps by 0.2 eV on average and 0.9 at worst, mostly too wide. Beyond those, CsF's was 0.8 too narrow. Copper's filled d levels make gaps about 1 eV too narrow, probably partly because our basis is incomplete. The DFT code calculates the quasiparticle levels, and r²SCAN's with and without the coupling. Our own scripts extrapolate the first in plane waves and k-points, interpolate them onto the crystal's denser bands, and add the coupling's effect.", "caveats": ["No parameter was fitted to measurement, but r²SCAN is G₀W₀'s usual start here because it came nearest to measured gaps in tests, which may have included this crystal."]}, "notes": ["G₀W₀ from r²SCAN, by the DFT code, on the structure that r²SCAN relaxed in the DFT code, with the screening's full dependence on frequency and without phonons. Each band edge is then moved as spin–orbit coupling moves it in r²SCAN."], "values": {"band_gap_by_G₀W₀_plus_r²SCAN's_shift_by_spin–orbit_coupling_in_eV": 5.25, "least_direct_gap_by_G₀W₀_plus_r²SCAN's_shift_by_spin–orbit_coupling_in_eV": 5.43, "excess_of_the_least_direct_gap_over_the_band_gap_by_G₀W₀_plus_r²SCAN's_shift_by_spin–orbit_coupling_in_eV": 0.18}, "structure": {"cell": {"a": 6.212, "c": 36.685}, "sites": [["Na", "12c", 0, 0, 0.1655], ["Ta", "6b", 0, 0, 0], ["Ta", "18e", 0.3633, 0, 0.25], ["O", "12c", 0, 0, 0.0939], ["O", "18e", 0.752, 0, 0.25], ["O", "36f", 0.0319, 0.2775, 0.5307]], "relaxed_in": "r²SCAN", "starting_structure": "a measured one from the Crystallography Open Database"}, "notes_on_the_results": {"notes": ["Band gap in G₀W₀, with spin–orbit coupling: 5.25 eV, indirect, from Γ to the zone-boundary point k = (0, 0.5, 1). The least direct gap is 5.43 eV, at the zone-boundary point k = (0, 0.5, 1). Here k is in the reciprocal axes of the conventional cell. Without the coupling the band gap is 5.39 eV. The steps and the error that follow are of that gap.", "In r²SCAN, G₀W₀'s two edge states lie 4.01 eV apart. With bare exact exchange in place of r²SCAN's exchange and correlation they would lie 13.9 eV apart, so screening takes back 8.5 eV. The quasiparticles' weights Z are 0.77 at the top and 0.80 at the bottom.", "Convergence: 16 k-points, with the screening and the empty bands cut off at 100 eV, give an unconverged 5.02 eV. Extrapolating the mesh, from 4 and 16 points, changes that by −0.01 eV. Extrapolating the basis, by runs with harder PAW files and cutoffs of up to 260 eV on a coarser mesh, and by a remainder that is fitted to higher cutoffs in small cells, changes it by +0.37 eV. The numerical error is about ±0.08 eV, mostly from the basis."], "on_the_method": {"caveats": ["The numerical error is about ±0.08 eV, mostly from the basis."], "uncertainty_of_the_calculation": {"band gap": "0.08 eV"}}}, "run_times": {"this_calculation": ["G₀W₀@r²SCAN quasiparticle energies with their ground state (34 atoms, 4 k-points, 1,064 bands, 100 eV screening cutoff): 35 s on 4 vCPUs (Intel Xeon).", "G₀W₀@r²SCAN quasiparticle energies with their ground state, 3 runs (34 atoms): from 16 s (4 k-points, 1,190 bands, 105 eV screening cutoff) to 52 s (4 k-points, 2,159 bands, 165 eV screening cutoff) on 16 vCPUs (AMD EPYC), summing to 1.7 min.", "G₀W₀@r²SCAN quasiparticle energies with their ground state (34 atoms, 4 k-points, 4,083 bands, 260 eV screening cutoff): 3.5 min on 60 vCPUs (AMD EPYC).", "r²SCAN single point with band energies (34 atoms, 32 k-points, bands at 2 k-points): 18 s on 4 vCPUs (Intel Xeon).", "r²SCAN+SOC single point with band energies (34 atoms, 32 k-points, with a search for the band edges over many further k-points): 27 s on 16 vCPUs (Intel Xeon).", "Together these used 4.1 vCPU-hours."]}}